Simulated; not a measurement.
{"formula": "Mg17GaAl11", "space_group": "Cm", "property": "plasma frequency and Fermi velocity", "method": {"name": "r²SCAN", "program": "The DFT code and BoltzTraP2 26.3.1", "known_error": "In our tests on 28 metals, its plasma frequencies missed the measured ones by 13% in the median and were mostly too high, most of all in the magnets Fe and FeSn, at 1.7 and 2.6 times the measured."}, "notes": ["BoltzTraP2 interpolated the bands from 2112 irreducible k-points. The sums over the Fermi surface are at 300 K, without spin–orbit coupling. The plasma frequency is Drude's, unscreened. All electrons are taken to have one mean free path λ, which isn't calculated. Correlations that make electrons heavier are left out."], "structure": {"cell": {"a": 10.451, "b": 14.769, "c": 9.056, "beta": 125.29}, "sites": [["Mg", "2a", 0, 0, 0], ["Mg", "2a", 0.0004, 0, 0.3446], ["Mg", "2a", 0.3174, 0, 0.0594], ["Mg", "2a", 0.3433, 0, 0.6863], ["Mg", "2a", 0.6037, 0, 0.6332], ["Mg", "4b", 0.0153, 0.3015, 0.6621], ["Mg", "4b", 0.0412, 0.3563, 0.3464], ["Mg", "4b", 0.1993, 0.1989, 0.0291], ["Mg", "4b", 0.3276, 0.327, 0.3456], ["Mg", "4b", 0.3423, 0.3421, 0.7424], ["Mg", "4b", 0.4453, 0.1572, 0.9481], ["Ga", "2a", 0.6307, 0, 0.1636], ["Al", "2a", 0.8127, 0, 0.5235], ["Al", "4b", 0.0927, 0.0927, 0.7114], ["Al", "4b", 0.1841, 0.1833, 0.531], ["Al", "4b", 0.2262, 0.4075, 0.9795], ["Al", "4b", 0.2764, 0.0907, 0.3443], ["Al", "4b", 0.4979, 0.3164, 0.1597]], "relaxed_in": "r²SCAN", "starting_structure": "a calculated one from the Materials Project"}, "values": {"plasma_frequency_eV": 4.22, "rms_fermi_velocity_1e5_m_per_s": 6.51, "resistivity_times_mean_free_path_1e-16_ohm_m2": 19.8, "lowest_plasma_frequency_eV": 4.18, "highest_plasma_frequency_eV": 4.26, "resistivity_times_mean_free_path_along_best_axis_1e-16_ohm_m2": 19.5, "resistivity_times_mean_free_path_along_worst_axis_1e-16_ohm_m2": 20.1}, "ground_state": {"method": "r²SCAN", "program": "dft", "energy_above_hull_meV_per_atom": 5, "magnetic_order": "none"}, "notes_on_the_results": {"notes": ["The plasma frequency is 4.26 eV at 16° from a, 4.21 along b and 4.18 at 16° from the normal to the ab plane, with a root mean square of 4.22. On their own k-mesh, these sums have 0.32 states per eV and atom at the Fermi level.", "The resistivity times λ is 19.5 × 10⁻¹⁶ Ω m² at 3° from a, 20.0 along b and 20.1 at 3° from the normal to the ab plane, with a harmonic mean of 19.8."]}, "run_times": {"this_property": ["r²SCAN single point with band energies, 10 runs (29 atoms, 90 k-points): from 33 s (bands at 39 k-points) to 4.0 min (bands at 1,056 k-points) on 16 vCPUs (AMD EPYC), summing to 22 min.", "BoltzTraP2, band interpolation and Boltzmann transport, 5 runs (29 atoms): from 6 s (10 bands, 282 irreducible k-points) to 25 s (10 bands, 2,112 irreducible k-points) on 4 vCPUs (AMD EPYC), summing to 54 s.", "Together these used 5.9 vCPU-hours."]}}